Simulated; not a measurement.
{"formula": "SrCa2SnBr8", "space_group": "P2/m", "property": "Mössbauer parameters", "of": {"nucleus": "119Sn"}, "method": {"name": "r²SCAN+rVV10", "program": "dft", "known_error": "In our tests its isomer shifts missed 27 measured ones by 0.12 mm/s on average, and its splittings were typically a quarter off, and too large for tin(II)."}, "notes": ["The parameters are for atoms at rest. Velocities are for the γ ray of 23.87 keV. The splitting has the sign of eQVzz, for the excited level's tabulated quadrupole moment Q of −132 mb (Stone, IAEA, INDC(NDS)-0833, 2021).", "The isomer shift is against CaSnO₃ or SnO₂, from the density at the nucleus by a straight line that is fitted to the measured shifts of 27 sites. How well it ranks similar crystals hasn't been tested.", "Spin–orbit coupling is left out, which can move the gradients at and beside Sn. In our tests it moved some heavy elements' by next to nothing, and Bi's in Bi₂Se₃ by over half.", "The remaining notes are on the crystal's structure and ground state.", "The gap of a halide in r²SCAN+rVV10 is typically 25 to 35% too narrow, by our tests.", "With spin–orbit coupling a gap in r²SCAN+rVV10 is usually too narrow, so it needn't be nearer the real one than the gap without."], "structure": {"cell": {"a": 6.623, "b": 8.79, "c": 6.993, "beta": 89.93}, "sites": [["Sr", "1a", 0, 0, 0], ["Ca", "2l", 0.5, 0.252, 0.5], ["Sn", "1b", 0, 0.5, 0], ["Br", "2m", 0.2617, 0, 0.3558], ["Br", "2n", 0.2573, 0.5, 0.3515], ["Br", "4o", 0.2564, 0.2545, 0.8427]], "relaxed_in": "r²SCAN+rVV10", "starting_structure": "a calculated one from the Alexandria database"}, "values": {"sites": {"Sn": {"isomer_shift_mm_per_s": 4.26, "quadrupole_splitting_mm_per_s": -0.17, "Vzz_1e21_V_per_m2": 1.96, "asymmetry": 0.34, "Vzz_axis": "towards a neighbouring Br"}}}, "ground_state": {"method": "r²SCAN+rVV10", "program": "dft", "energy_above_hull_meV_per_atom": 35, "magnetic_order": "none"}, "notes_on_the_results": {"notes": ["By Löwdin's projections, Sn's valence shell holds 1.95 s and 1.39 p electrons, of which the p orbital along the axis of Vzz holds 0.46 electrons, and the two across it 0.47 each on average. These counts move charge from anions to cations, so they compare only between sites with like neighbours, and to about 0.03 electron. In our tests an imbalance of under 0.2 electron followed the gradient poorly. In a few test crystals an s electron was worth about +3.6 mm/s of shift, and a p electron −0.4."]}, "run_times": {"this_property": ["r²SCAN+rVV10 single point with electric field gradients (12 atoms, 96 k-points): 5 s on 16 vCPUs (AMD EPYC).", "r²SCAN+rVV10 single point (12 atoms, 96 k-points): 6 s on 16 vCPUs (AMD EPYC).", "Together these used 2.9 vCPU-minutes."]}}